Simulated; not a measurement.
{"formula": "SrWO4", "space_group": "P4/nbm", "property": "point defect", "of": {"defect": "Li on Sr's site"}, "method": {"name": "r²SCAN supercell at one k-point, searched from several starting structures in PBEsol, corrected for its size, and set against HSE06's band edges", "program": "VASP 6.6.1, with our DFT code for the band edges and the permittivity, and pydefect 0.10.1 for the correction", "known_error": "Twenty-four acceptors' levels were 0.26 eV from measured ones on average, and mostly too deep, and localised holes were up to 0.8 eV too deep; formation energies were 0.5 eV off for Schottky and Frenkel pairs, nearly all in halides, and a like calculation of neutral oxygen vacancies was 0.8 eV off."}, "notes": ["Charges from +1 to −1 were calculated, in a supercell of 48 atoms whose images lie 9.7 Å apart. There, at one mean-value k-point, away from Γ, VASP relaxed ten defect structures with PBEsol, and then, with r²SCAN, the best at each charge that the defect held. A relaxation stops, often at its first step in the second functional, once it is predicted to gain under 4 meV more in the first or 8 meV in the second, and that gain is counted. One that runs out of steps may have up to 50 meV left. The size correction (after Kumagai and Oba) uses a static permittivity of 8.8 to 9.4 by axis.", "This Li has no valence electron left to give once the defect's charge is −1, so at +1 the further holes are on the host's atoms. Only the nearest neighbours are listed, so longer bonds may be left out. In such a compound of W, HSE06's gap may be too wide as well as too narrow, and the levels' depths err with it. The edges' error also passes into the formation energies of charged states, and of those with a shallow or localised carrier.", "The remaining notes are on the crystal's structure and ground state.", "In a wide-gap oxide of Ti, V, Nb, Ta, Mo or W, the gap in r²SCAN is typically 0 to 15% below the measured edge of absorption, by our tests."], "caution": "Some of these results are doubtful; see the notes after them.", "values": {"host_band_gap_eV": 5.34, "stable_charges": [1, 0, -1], "transition_levels": [{"charges": "+1/0", "above_valence_band_eV": null, "below_conduction_band_eV": null}, {"charges": "0/-1", "above_valence_band_eV": 1.49, "below_conduction_band_eV": 3.85, "kind": "hole localised at the defect"}], "formation_energy_with_fermi_level_at_valence_band_top_eV": {"+1": 1.41, "0": 2.18, "-1": 3.67}, "formation_energy_with_fermi_level_in_mid_gap_eV": 1.0, "growth_for_these_energies": {"favours_the_defect": "most", "chemical_potentials_from_elements_at_0_K_eV": {"Li": -3.29, "Sr": -6.68}, "in_equilibrium_with": ["O₂ gas at 1000 K and 1 bar", "solid Li₂W₂O₇ from the Materials Project"]}, "unpaired_electrons": {"+1": 0, "0": 1, "-1": 0}, "capture_of_a_carrier": {"charge_before": 0, "captures": "electron", "zero_phonon_line_eV": 3.85, "relaxation_energy_eV": 1.47, "mean_phonon_energy_meV": 62, "huang_rhys_factor": null, "classical_barrier_to_nonradiative_capture_eV": 0.96, "emission_peak_if_radiative_eV": 2.38, "emission_width_at_300_K_eV": 0.78}}, "structure": {"origin_choice": 2, "cell": {"a": 5.864, "c": 5.079}, "sites": [["Sr", "2a", 0.25, 0.25, 0], ["W", "2d", 0.75, 0.25, 0.5], ["O", "8m", 0.0825, 0.9175, 0.2777]], "relaxed_in": "r²SCAN", "starting_structure": "a guess, made by putting other elements into another crystal's structure, and relaxing or resizing it with learned potentials"}, "ground_state": {"method": "r²SCAN", "program": "our DFT code", "energy_above_hull_meV_per_atom": 46, "magnetic_order": "none"}, "notes_on_the_results": {"notes": ["Aligned by the mean electrostatic potential, HSE06's valence-band top lies 0.72 eV below r²SCAN's, and its conduction-band bottom 0.39 eV above r²SCAN's, whose gap is 4.22 eV with the supercell's settings. These values leave out spin–orbit coupling, which narrows the ground state's gap by 0.03 eV. Unless it is said below, a deep level stays put while those edges move, so its depth changes by that edge's shift.", "The level (+1/0) isn't settled, since if the localised hole comes out too deep, it comes out too near the valence band. The crossing (+1/−1) doesn't depend on that, and lies 1.13 eV above the valence-band top. At the level (0/−1) the hole is localised on a pair of O that were 2.61 Å apart. Its energy is taken from the orbital that it empties, in the distorted cell with that orbital filled, since r²SCAN would spread it out, and moves with the valence-band top from r²SCAN to HSE06.", "At a charge of −1, it has 4 O at 1.98 to 2.67 Å, where Sr had 8 O at 2.60 Å (of which 4 O are now 3.03 to 3.53 Å away), and lies 0.9 Å off the site. At a charge of +1, it has 4 O at 1.98 to 2.64 Å, where Sr had 8 O at 2.60 Å (of which 4 O are now 3.09 to 3.76 Å away), and lies 0.9 Å off the site, and two O have formed a bond of 1.49 Å. At a charge of 0 the defect has the localised hole. It is shared by two O, which close from 2.61 to 2.14 Å and hold 50% and 37% of its orbital. Farther out, one Li at 3.83 Å moves most, by 1.48 Å.", "At a charge of 0 the defect can capture an electron from the conduction-band bottom, which frees 3.85 eV. The atoms then move, by 7.2 amu^½ Å in mass-weighted distance, and give 1.47 eV to phonons, so the emission peaks at 2.38 eV. Of that relaxation, 0.42 eV is the correction for the cell's size, mostly for the ions' polarisation beyond it. The motion and its forces are only those within the cell. By the forces that set off that motion, the phonons' mean energy is 62 meV, and so the Huang–Rhys factor is 24. That makes the band 0.71 eV wide at half its height in the cold, and 0.78 eV at 300 K. The two states' parabolas cross 0.96 eV up, which is the classical barrier to capture without light. Any error in HSE06's gap passes into these energies. Stiff modes rule the phonons' mean energy, and far softer ones the atoms' motion, so that Huang–Rhys factor can't be trusted. The electron is taken from its band's edge, though by this method it first traps itself in this crystal, by 0.61 eV, which would lower the zero-phonon line by as much. In our tests in GaN, this method's emission peaks were 0.15 to 0.9 eV too low.", "By this method a hole also traps itself in the perfect crystal, by 0.80 eV, so no more than the rest of its depth binds it to the defect.", "These numbers aren't settled, and are only for information. Counted from the valence-band top, the runs put the level (+1/0) at 0.78 eV.", "O₂ is taken as no richer than at 1000 K and 1 bar, and all else is at 0 K. With the Fermi level less than 1.67 eV below the conduction-band bottom its energy is below zero, so it would form until it had pushed the Fermi level back.", "The remaining notes are on the crystal's structure and ground state.", "The crystal's relaxation began in space group P2/c with 12 atoms in the primitive cell, and ended within 0.03 Å of the higher symmetry of space group P4/nbm.", "The crystal lies 46 meV per atom above another structure of this formula, one from the Materials Project in space group I4_1/a."]}, "run_times": {"this_property": ["Our DFT code, r²SCAN single point (12 atoms, 48 k-points): 6 s on 4 vCPUs (AMD EPYC).", "Our DFT code, HSE06 single point with band energies (12 atoms, 36 k-points, bands at 1 k-point): 20 s on 16 vCPUs (AMD EPYC).", "Our DFT code, r²SCAN single point with band energies (12 atoms, 108 k-points, bands at 4 k-points): 7 s on 4 vCPUs (AMD EPYC).", "Our DFT code, r²SCAN DFPT Γ-point phonons, permittivity and Born charges with their ground state (12 atoms, 48 k-points, further k-points of its own for the field's response): 15 s on 16 vCPUs (AMD EPYC).", "pydefect, finite-size charge corrections, 20 runs: 2 to 3 s each on 4 vCPUs (AMD EPYC), summing to 46 s.", "Its runs, timed or not, include those on the perfect crystal, and any on an element, but not those behind its hull of competing phases."]}}